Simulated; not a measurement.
{"title": "A matched pair for the selective deposition of Ru: Ru(tmm)(CO)₃, with BuPO₃H₂ as the inhibitor, on H-terminated Si and on SiO₂", "precursor": "Ru(tmm)(CO)₃ [tricarbonyl(trimethylenemethane)ruthenium]", "inhibitor": "BuPO₃H₂ [butylphosphonic acid]", "co-reactant": "H₂ [hydrogen]", "series": ["Selective deposition: Ru(tmm)(CO)₃ [tricarbonyl(trimethylenemethane)ruthenium], after BuPO₃H₂ [butylphosphonic acid], on two surfaces. The first is each member in turn, and the second is amorphous SiO₂ with 4.1 OH per nm²", "Selective deposition: Ru(tmm)(CO)₃ [tricarbonyl(trimethylenemethane)ruthenium], after each inhibitor, on two surfaces. The first is Si(100)-(2×1), with one H on each dimer atom, and the second is amorphous SiO₂ with 4.1 OH per nm²"], "method": "Plane-wave PAW DFT, on periodic slabs. Learned potentials quenched any glass and proposed the poses and paths, and r²SCAN+rVV10 refined the lowest, so it gives the structures, bond lengths and charges. The other functionals' energies are single points on those structures, with hybrids only where the slab has a gap. A lower pose or path may exist, and only a few sorts of first reaction were searched. On a layer those were up to three sorts at what is left of the surface, and one attack on the inhibitor.", "known_errors": "Such calculations failed our test of whether they predict a measured selectivity. A kinetic rule, which we fixed beforehand, turned their energies into a call of growth on one surface, on the other, or with no selectivity. It was right for 22 of 50 published cases (44%), where always saying “no selectivity” is right for 25. Of the 25 selective cases it got 6 and had 3 backwards, and it called 9 of the other 25 selective. Where all the functionals agreed it was right for 19 of 38. On 24 further cases it got 11, as does that same guess. This tests the slabs, the energies and that rule together, and says nothing of any one energy's accuracy. The simpler comparisons of rates that are given here weren't tested themselves, and neither they nor the methods' agreement should be read as a forecast of whether or where a film grows. Each surface is one small, ideal patch, which is taken to stay as it is. A rate is that of the most reactive site that was found, however scarce, so a face with few such sites can seem as reactive as one with many. Steps, grain boundaries, dirt, later reactions, the precursor's decomposition in the gas and the growth of nuclei are left out, so a ratio of first steps' rates isn't a film's selectivity. This method's transition states missed our check against measurements: r²SCAN+rVV10 put 18 of 19, mostly of small molecules on silicon and metals, lower against the gas than experiments do, and was off by 0.38 eV on average (76% of their mean size, or 3.7 decades in a rate at 250 °C), and rev-vdW-DF2 by 0.30 eV (59%). A second check judged r²SCAN+rVV10's mean errors by pass marks that we fixed beforehand. Its measurements are mostly of small molecules, and its desorptions mostly of weakly bound ones, near 200 K. The 55 free-energy barriers to desorption from metals were 22% off, mostly too high, which passes, but is no better than guessing one value for all (rev-vdW-DF2 was 30% off, mostly too low, and misses). Without Au and Ag r²SCAN+rVV10's error is 32%, which would miss. The 31 on bare oxides and graphite were 18% off, which passes (rev-vdW-DF2 was 29% off, and misses). The 20 prefactors of desorption were 1.5 decades off, mostly too high, which only just passes, but is no better than guessing one value for all. The 16 free-energy barriers to a first reaction on metals were 26% off, mostly too low, which misses (rev-vdW-DF2 was 26% off, mostly too low, and misses). The 14 free-energy barriers to a layer's decomposition on metals were 51% off, mostly too high, which misses, and is no better than guessing one value for all (rev-vdW-DF2 was 50% off, and misses). The worst was four times too high, in a perfect layer that left its fragments no free site, and 3 more layers gave no value. The 10 chances that a precursor reacts at a collision were 4.2 decades off, too high in 8, which misses, and is no better than guessing one value for all (rev-vdW-DF2 was 4.0 decades off, too high in 8, and misses). About half of those references are our estimates from the dose that saturates a face, whereas the calculation is for its best site. The 12 chances that H₂ or CH₄ reacts at a collision with a metal were 1.6 decades off, too high in 12, which passes (rev-vdW-DF2 was 1.0 decades off, too high in 10, and passes). The 43 full layers' densities were 27% off, which misses. On metals the outcome was right for 42 of 43 molecules that react on heating, and 18 of 27 that leave whole, which misses. Another 5 of its slowest cases hadn't ended. No rate was checked for a precursor of Mo, Ru or Hf, on a native oxide, or for any precursor on a layer. Our H-terminated Si(100) is taken to keep all its H, but a dimer's loss of H₂ costs only 2.2 eV on average in r²SCAN+rVV10. So a hot face has some bare dimers, whose reactions are left out, and can outweigh those that are given. The SiO₂ slab isn't in its lowest form. The values here count from the slab as it was prepared, unless they say otherwise.", "definitions": "Energies are electronic ones, in eV, with no zero-point term. A binding energy, a top and a reaction energy count from the surface and the molecule apart, and are negative where they lie lower. A reaction's top is its highest saddle, or what stands in for one, and its products may lie higher still. Its barrier is that top above the whole molecule's bound state, as it's given. No barrier was searched between that state and the gas or a path's start, so the desorption barrier is taken as the binding's size. A reaction's values are those of the site where its path was followed, and its product may lie lower at another. A table of the fastest reaction's rates takes each method's own fastest at each temperature. But on a layer each reaction's way in from the gas was followed too, and gives the top where it's the harder step. A layer's loss counts from the intact layer, with any co-reactant apart. It's that of one of the better-held molecules, so a weaker one may go sooner, and the last ones later. A method that has no value for it is given r²SCAN+rVV10's in the fates. Those and the uptakes are a freshly dosed layer's, before any co-reactant. A star marks what is bound to the surface, and ·H a molecule or ligand that has taken up a hydrogen.", "rates": {"about": "Rates are by transition-state theory, from each named method's energies on r²SCAN+rVV10's structures, with a value for each temperature. The spread is the range of the methods' logarithms. rev-vdW-DF2 and optB88-vdW are close kin, so their agreement shows little. Gases are ideal, with their translation, rigid rotation, symmetry number and spin. Calculated vibrations are r²SCAN+rVV10's harmonic ones, of the whole molecule and of the surface's light atoms that it engages. A small imaginary one counts as real, and any under 50 cm⁻¹ is raised to that. Estimated vibrations come from a rule of ours, which turns a gas's rigid motions into soft vibrations and is fitted to calculated ones, so their prefactors are only typical ones. On 919 calculated states, most of them outside that fit, it misses the free energy's thermal part by 12% on average (about 13-fold in a rate at 280 °C), and by far more with bulky ligands, so it's shifted to match a like calculated state where there is one. For a bulky precursor that is bonded or reacting on an insulator's layer, that shift instead comes from fits of ours to how tightly its structure is held, made on about 4,000 calculated states. With each face left out in turn, they miss those states' thermal part by 5% on average (about threefold in a rate at 250 °C). They're less sure in the most crowded states, and at a top that is no saddle. Every site is taken to cover 0.2 nm², to match the calculated one, to ignore its neighbours and to trap each molecule that strikes it while it's empty. Desorption follows from that by detailed balance. “At once” marks a constant over kT/h, about 10¹³ s⁻¹, where this theory fails and no spread is given. A reaction's rate is how fast an unreacted site is converted for good, if that were its only reaction. A product can fall back until its by-product leaves, or until a further step uses it up, which is assumed to take a second. Only the time that a site spends unreacted is counted, so a rate can exceed that step's. A layer's group that leaves as a molecule counts as lost only once it's in the gas. The rate includes the wait for a molecule, so it can't exceed the collisions, and methods that all reach that limit may still differ on the barrier. Tunnelling, other conformers and a weakly bound molecule's free gliding are left out, so the spread isn't the whole error. These are single steps on an ideal face, and not rates of growth.", "celsius": [150, 250, 350], "pressures_Pa": {"precursor": 10, "inhibitor": 100, "co-reactant": 100}}, "surfaces": {"H-terminated Si": {"is": "Si(100)-(2×1), with one H on each dimer atom", "note": "This is the flat monohydride, whereas a wafer that was last cleaned in HF is rougher and richer in H.", "slab's_band_edges_from_the_vacuum_eV": {"r²SCAN+rVV10": {"highest_filled": -5.24, "lowest_empty": -3.56}, "HSE06-D3(BJ)": {"highest_filled": -5.49, "lowest_empty": -3.37}}}, "SiO₂": {"is": "amorphous SiO₂ with 4.1 OH per nm²", "note": "This is one patch of 1.5 nm² of one glass, whose sites differ from each other and from other patches'. It has strained small rings, and hollows about 5 Å deep.", "its_form_here": "These are the values of another form of the surface, 0.02 eV below the prepared one in r²SCAN+rVV10, to which it relaxed once a molecule was taken off.", "slab's_band_edges_from_the_vacuum_eV": {"r²SCAN+rVV10": {"highest_filled": -7.92, "lowest_empty": -1.73}, "HSE06-D3(BJ)": {"highest_filled": -8.86, "lowest_empty": -1.55}}}}, "precursor_on_the_clean_surfaces": {"H-terminated Si": {"cell": "1.18 nm², 80 atoms before the gas, 2×2 k-points and 540 eV", "whole_molecule": {"held_by": "no bond or hydrogen bond, going by distances", "shortest_distances_Å": {"its C to the face's H": 2.86}, "binding_energy_eV": {"r²SCAN+rVV10": -0.39, "rev-vdW-DF2": -0.35, "optB88-vdW": -0.52, "HSE06-D3(BJ)": -0.49, "ωB97M-V": -0.49, "spread": "0.17 eV (44%)"}, "vibrations": "calculated", "desorption": {"log10_rate_constant_per_second": {"r²SCAN+rVV10": ["at once", "at once", "at once"], "rev-vdW-DF2": ["at once", "at once", "at once"], "optB88-vdW": [12.1, 13.0, "at once"], "HSE06-D3(BJ)": [12.4, "at once", "at once"], "ωB97M-V": [12.4, "at once", "at once"]}}}, "fastest_reaction_by_r²SCAN+rVV10_at_250_C": {"equation": "Si–H* + Ru(tmm)(CO)₃ → Si–Ru(CO)₃(tmm·H)*", "doubts": ["Some of these results are doubtful; see the notes after them."], "sort": "addition of the face's Si–H to its tmm ligand and its Ru", "lengths_at_its_top_Å": {"Si–H, parting": 1.78, "H–C, forming": 1.44, "Ru–Si, forming": 3.74}, "reaction_energy_eV": {"r²SCAN+rVV10": -1.5, "rev-vdW-DF2": -1.38, "optB88-vdW": -1.55, "HSE06-D3(BJ)": -1.73, "ωB97M-V": -1.71, "spread": "0.35 eV (23%)"}, "vibrations": "calculated and estimated", "log10_prefactor_per_second_at_250_C": 13.8, "notes_on_the_results": {"doubts": ["A constrained structure stands in for its transition state, so its rate is rough.", "Its reaction energy is that of a lower form of the product, to which no way was calculated."]}}, "other_reactions": [{"equation": "Ru(tmm)(CO)₃ → Ru(tmm)(CO)₂* + CO", "r²SCAN+rVV10": {"reaction_energy_with_the_by_product_in_the_gas_eV": 0.59}}]}, "SiO₂": {"cell": "1.45 nm², 101 atoms before the gas, 1×1 k-points and 540 eV", "whole_molecule": {"held_by": "1 hydrogen bond between its O and the face's H", "shortest_distances_Å": {"its O to the face's H": 2.04}, "bader_charge_of_the_bound_molecule_e": 0.04, "binding_energy_eV": {"r²SCAN+rVV10": -0.86, "rev-vdW-DF2": -0.73, "optB88-vdW": -1.06, "HSE06-D3(BJ)": -0.93, "ωB97M-V": -0.89, "spread": "0.33 eV (38%)"}, "vibrations": "calculated", "desorption": {"log10_prefactor_per_second_at_250_C": 17.6, "log10_rate_constant_per_second": {"r²SCAN+rVV10": [8.8, 10.5, 11.6], "rev-vdW-DF2": [10.3, 11.7, 12.7], "optB88-vdW": [6.3, 8.5, 9.9], "HSE06-D3(BJ)": [7.9, 9.8, 11.0], "ωB97M-V": [8.4, 10.2, 11.4], "spread": [4.0, 3.2, 2.8]}}}, "fastest_reaction_by_r²SCAN+rVV10_at_250_C": {"equation": "O–H* + Ru(tmm)(CO)₃ → O–Ru(CO)₃(tmm·H)*", "doubts": ["Some of these results are doubtful; see the notes after them."], "sort": "addition of the face's O–H to its tmm ligand and its Ru", "lengths_at_its_top_Å": {"O–H, parting": 1.51, "H–C, forming": 1.3, "Ru–O, forming": 3.41}, "bader_charge_of_the_gas's_atoms_at_its_end_e": 0.73, "reaction_energy_eV": {"r²SCAN+rVV10": -1.23, "rev-vdW-DF2": -1.05, "optB88-vdW": -1.39, "ωB97M-V": -1.33}, "vibrations": "calculated", "log10_prefactor_per_second_at_250_C": 12.0, "notes_on_the_results": {"doubts": ["By r²SCAN+rVV10 at 250 °C its product mostly falls back, so its rate rests on the assumed further step, and would be higher if that is quicker.", "Its reaction energy is that of a lower form of the product, to which no way was calculated."]}}, "other_reactions": [{"equation": "Ru(tmm)(CO)₃ → Ru(tmm)(CO)₂* + CO", "doubts": ["Some of these results are doubtful; see the notes after them."], "r²SCAN+rVV10": {"reaction_energy_with_the_by_product_in_the_gas_eV": 0.93}, "notes_on_the_results": {"doubts": ["Its saddle is very loose, or another motion's."]}}]}}, "inhibitor_on_the_clean_surfaces": {"H-terminated Si": {"cell": "1.18 nm², 80 atoms before the gas, 2×2 k-points and 540 eV", "whole_molecule": {"held_by": "2 dihydrogen bonds between its H and the face's H", "shortest_distances_Å": {"its H to the face's H": 1.7}, "binding_energy_eV": {"r²SCAN+rVV10": -0.67, "rev-vdW-DF2": -0.65, "optB88-vdW": -0.83, "HSE06-D3(BJ)": -0.8, "ωB97M-V": -0.8, "spread": "0.18 eV (27%)"}, "vibrations": "calculated", "desorption": {"log10_rate_constant_per_second": {"r²SCAN+rVV10": [11.8, "at once", "at once"], "rev-vdW-DF2": [12.0, "at once", "at once"], "optB88-vdW": [9.8, 11.5, 12.6], "HSE06-D3(BJ)": [10.2, 11.8, 12.9], "ωB97M-V": [10.2, 11.8, 12.9], "spread": [2.2, null, null]}}}, "fastest_reaction_by_r²SCAN+rVV10_at_250_C": {"equation": "Si–H* + BuPO₃H₂ → Si–O₂P(OH)Bu* + H₂", "sort": "coupling of its O–H with the face's Si–H, which frees H₂", "lengths_at_its_top_Å": {"Si–H, parting": 1.73, "O–H, parting": 1.16, "H–H, forming": 1.07, "O–Si, forming": 1.77}, "reaction_energy_with_the_by_product_in_the_gas_eV": {"r²SCAN+rVV10": -1.0, "rev-vdW-DF2": -0.99, "HSE06-D3(BJ)": -1.0, "ωB97M-V": -1.03}, "the_same_with_the_product_settled_to_a_lower_form_which_the_rates_do_not_use_eV": {"r²SCAN+rVV10": -1.17, "rev-vdW-DF2": -1.15, "optB88-vdW": -1.36, "ωB97M-V": -1.26}, "desorption_barrier_of_the_by_product_eV": {"r²SCAN+rVV10": 0.06, "rev-vdW-DF2": 0.07, "optB88-vdW": 0.08, "HSE06-D3(BJ)": 0.08, "ωB97M-V": 0.07, "spread": "0.02 eV"}, "vibrations": "calculated", "log10_prefactor_per_second_at_250_C": 11.7}, "other_reactions": [{"equation": "BuPO₃H₂ → O₂P(OH)Bu* + H*, by O–H scission, opening one of the face's Si–Si bonds", "doubts": ["Some of these results are doubtful; see the notes after them."], "r²SCAN+rVV10": {"reaction_energy_eV": -1.12}, "notes_on_the_results": {"doubts": ["Another proposed path, which might be lower, came to nothing in DFT."]}}]}, "SiO₂": {"cell": "1.45 nm², 101 atoms before the gas, 1×1 k-points and 540 eV", "whole_molecule": {"held_by": "2 hydrogen bonds between its O and the face's H and 2 hydrogen bonds between its H and the face's O", "shortest_distances_Å": {"its O to the face's H": 1.61, "its H to the face's O": 1.77}, "bader_charge_of_the_bound_molecule_e": 0.02, "binding_energy_eV": {"r²SCAN+rVV10": -1.62, "rev-vdW-DF2": -1.52, "optB88-vdW": -1.73, "HSE06-D3(BJ)": -1.7, "ωB97M-V": -1.57, "spread": "0.21 eV (13%)"}, "vibrations": "calculated", "desorption": {"log10_prefactor_per_second_at_250_C": 20.7, "log10_rate_constant_per_second": {"r²SCAN+rVV10": [2.3, 5.8, 8.2], "rev-vdW-DF2": [6.8, 9.0], "optB88-vdW": [1.0, 4.8, 7.3], "HSE06-D3(BJ)": [1.3, 5.0, 7.5], "ωB97M-V": [2.9, 6.3, 8.6]}}}, "fastest_reaction_by_r²SCAN+rVV10_at_250_C": {"equation": "OH* + BuPO₃H₂ → O₂P(OH)Bu* + H₂O", "sort": "condensation of its O–H with the face's O–H group", "lengths_at_its_top_Å": {"O–H, parting": 1.57, "Si–O, parting": 2.0, "H–O, forming": 1.0, "Si–O, forming": 1.71}, "reaction_energy_with_the_by_product_in_the_gas_eV": {"r²SCAN+rVV10": -0.85, "rev-vdW-DF2": -0.8, "optB88-vdW": -0.96, "HSE06-D3(BJ)": -0.97, "ωB97M-V": -0.88, "spread": "0.17 eV (20%)"}, "the_same_with_the_product_settled_to_a_lower_form_which_the_rates_do_not_use_eV": {"r²SCAN+rVV10": -1.06, "rev-vdW-DF2": -1.01, "HSE06-D3(BJ)": -1.18, "ωB97M-V": -1.04}, "desorption_barrier_of_the_by_product_eV": {"r²SCAN+rVV10": 0.46, "rev-vdW-DF2": 0.36, "optB88-vdW": 0.41, "HSE06-D3(BJ)": 0.38, "ωB97M-V": 0.41, "spread": "0.10 eV (22%)"}, "vibrations": "calculated", "log10_prefactor_per_second_at_250_C": 12.1}, "other_reactions": [{"equation": "BuPO₃H₂ → O₂P(OH)Bu* + H*, by O–H scission, opening one of the face's Si–O bonds", "doubts": ["Some of these results are doubtful; see the notes after them."], "r²SCAN+rVV10": {"reaction_energy_eV": -1.45}, "notes_on_the_results": {"doubts": ["At 250 °C its product mostly falls back.", "Its top has no imaginary vibration among the atoms that were moved, so it's very flat, or needs more of the face to move.", "Its reaction energy is that of a lower form of the product, to which no way was calculated."]}}]}}, "inhibitor_layers": {"H-terminated Si": {"form": "a layer of PC₄H₁₀O₃ from BuPO₃H₂, held by O–Si bonds, in place of some of the face's H (BuPO₃H₂ + H* → PC₄H₁₀O₃* + H₂)", "molecules_in_the_cell": 6, "molecules_per_nm2": 5.1, "height_Å": 8.5, "bonds_to_the_face": {"O–Si": {"for_each_molecule": 1.0, "mean_Å": 1.68}}, "share_of_the_face_hidden_from_above": 1.0, "widest_opening_from_above_Å": 0.1, "widest_opening_with_one_missing_Å": 1.3, "energy_of_adding_the_first_eV": {"r²SCAN+rVV10": -1.17, "rev-vdW-DF2": -1.15, "optB88-vdW": -1.36, "ωB97M-V": -1.27}, "loss_by_H₂": {"equation": "C₄H₁₀O₃P* + H₂ → BuPO₃H₂ + H*", "doubts": ["An estimate of a top's vibrations is raised by 0.15 eV at 500 K, which is the median excess of the calculated ones in like losses.", "Some of these results are doubtful; see the notes after them."], "vibrations": "calculated and estimated", "notes_on_the_results": {"doubts": ["A constrained structure stands in for its transition state, so its rate is rough."]}}, "notes_on_the_results": {"doubts": ["By r²SCAN+rVV10 this form wouldn't be taken up in 100 s at 100 Pa and then stay for a second, between 100 and 300 °C, so the layer may not form."]}}, "SiO₂": {"form": "a layer of PC₄H₁₀O₃ from BuPO₃H₂, held by O–Si bonds, in place of some of the face's OH (BuPO₃H₂ + OH* → PC₄H₁₀O₃* + H₂O)", "molecules_in_the_cell": 5, "molecules_per_nm2": 3.4, "height_Å": 6.0, "bonds_to_the_face": {"O–Si": {"for_each_molecule": 1.0, "mean_Å": 1.62}}, "hydrogen_bonds": {"the face's O–H to its O": {"for_each_molecule": 0.2, "mean_Å": 1.59}, "its O–H to the face's O": {"for_each_molecule": 0.2, "mean_Å": 1.89}}, "share_of_the_face_hidden_from_above": 0.88, "widest_opening_from_above_Å": 2.2, "widest_opening_with_one_missing_Å": 2.9, "face's_protons_left_in_the_cell": {"O–H": 1}, "energy_of_adding_the_first_eV": {"r²SCAN+rVV10": -1.03, "rev-vdW-DF2": -1.0, "optB88-vdW": -1.17, "HSE06-D3(BJ)": -1.16, "ωB97M-V": -1.01, "spread": "0.17 eV (17%)"}, "loss_by_heat": {"equation": "C₄H₁₀O₃P* + H* → BuPO₃H₂", "doubts": ["Some of these results are doubtful; see the notes after them."], "note": "In r²SCAN+rVV10 its top is crossed far faster than this, and the rate is set by the escape of what leaves.", "reaction_energy_with_the_by_product_in_the_gas_eV": {"r²SCAN+rVV10": 3.76, "rev-vdW-DF2": 3.46, "optB88-vdW": 3.73, "HSE06-D3(BJ)": 3.72, "ωB97M-V": 3.72, "spread": "0.30 eV (8%)"}, "vibrations": "calculated", "notes_on_the_results": {"doubts": ["The layer is crowded, in that its weakest molecule gains 0.4 eV less than a lone one in r²SCAN+rVV10. Any one molecule's loss can relieve that, so a fast loss may only thin the layer.", "At the end of the path of C₄H₁₀O₃P* + H* → BuPO₃H₂, what should leave has given a proton away, and is still bonded to the face's Si. So that state isn't the equation's products, and no energy is given for those on the surface."]}}, "loss_by_H₂": {"equation": "C₄H₁₀O₃P* + H₂ → BuPO₃H₂ + H*", "doubts": ["Some of these results are doubtful; see the notes after them."], "vibrations": "calculated", "notes_on_the_results": {"doubts": ["The layer is crowded, in that its weakest molecule gains 0.4 eV less than a lone one in r²SCAN+rVV10. Any one molecule's loss can relieve that, so a fast loss may only thin the layer."]}}}}, "precursor_on_a_full_layer": {"H-terminated Si": {"note": "These take the layer as given, though r²SCAN+rVV10 doesn't show it to stay at 150 or 250 or 350 °C.", "cell": "1.18 nm², with 182 atoms in the slab and its layer, 2×2 k-points and a cutoff of 540 eV", "whole_molecule": {"held_by": "no bond or hydrogen bond, going by distances", "shortest_distances_Å": {"its O to an inhibitor's H": 2.59}, "height_of_its_Ru_above_the_undisturbed_layer's_highest_heavy_atom_Å": 2.6, "binding_energy_eV": {"r²SCAN+rVV10": -0.46, "rev-vdW-DF2": -0.38, "optB88-vdW": -0.61, "HSE06-D3(BJ)": -0.43, "spread": "0.23 eV (50%)"}, "vibrations": "estimated", "desorption": {"log10_rate_constant_per_second": {"r²SCAN+rVV10": [12.2, "at once", "at once"], "rev-vdW-DF2": ["at once", "at once", "at once"], "optB88-vdW": [10.3, 11.7, 12.6], "HSE06-D3(BJ)": [12.5, "at once", "at once"]}}}}, "SiO₂": {"cell": "1.45 nm², with 181 atoms in the slab and its layer, 1×1 k-points and a cutoff of 540 eV", "whole_molecule": {"held_by": "no bond or hydrogen bond, going by distances", "shortest_distances_Å": {"its H to an inhibitor's O": 2.42}, "height_of_its_Ru_above_the_undisturbed_layer's_highest_heavy_atom_Å": -0.8, "bader_charge_of_the_bound_molecule_e": -0.01, "binding_energy_eV": {"r²SCAN+rVV10": -0.77, "rev-vdW-DF2": -0.65, "optB88-vdW": -0.97, "HSE06-D3(BJ)": -0.75, "ωB97M-V": -0.83, "spread": "0.32 eV (42%)"}, "vibrations": "estimated", "desorption": {"log10_prefactor_per_second_at_250_C": 17.6, "log10_rate_constant_per_second": {"r²SCAN+rVV10": [11.0, 12.3, "at once"], "rev-vdW-DF2": [12.4, "at once", "at once"], "optB88-vdW": [8.6, 10.3, 11.5], "HSE06-D3(BJ)": [11.2, 12.5, "at once"], "ωB97M-V": [10.3, 11.7, 12.6], "spread": [3.8, null, null]}}}, "fastest_reaction_by_r²SCAN+rVV10_at_250_C": {"equation": "[C₄H₁₀O₃P]* + Ru(tmm)(CO)₃ → [C₄H₁₀O₃P]Ru(tmm)(CO)₂* + CO, where the inhibitor's group is in square brackets", "doubts": ["Some of these results are doubtful; see the notes after them."], "sort": "an attack at a lone pair of the inhibitor's O", "lengths_at_its_top_Å": {"Ru–C, parting": 2.68, "Ru–O, forming": 2.78}, "reaction_energy_with_the_by_product_in_the_gas_eV": {"r²SCAN+rVV10": 0.86, "rev-vdW-DF2": 1.02, "optB88-vdW": 0.65, "HSE06-D3(BJ)": 0.88, "ωB97M-V": 0.49, "spread": "0.53 eV (62%)"}, "desorption_barrier_of_the_by_product_eV": {"r²SCAN+rVV10": 0.28, "rev-vdW-DF2": 0.23, "optB88-vdW": 0.37, "HSE06-D3(BJ)": 0.29, "ωB97M-V": 0.31, "spread": "0.14 eV (50%)"}, "vibrations": "estimated", "log10_prefactor_per_second_at_250_C": 12.7, "notes_on_the_results": {"doubts": ["Its saddle wasn't followed down to the reactants and the products."]}}}}, "precursor_on_a_layer_with_one_molecule_missing": {"H-terminated Si": {"note": "These take the layer as given, though r²SCAN+rVV10 doesn't show it to stay at 150 or 250 or 350 °C.", "cell": "1.18 nm², with 165 atoms in the slab and its layer, 2×2 k-points and a cutoff of 540 eV", "whole_molecule": {"held_by": "no bond or hydrogen bond, going by distances", "shortest_distances_Å": {"its C to an inhibitor's H": 2.71}, "height_of_its_Ru_above_the_undisturbed_layer's_highest_heavy_atom_Å": 1.3, "binding_energy_eV": {"r²SCAN+rVV10": -0.62, "rev-vdW-DF2": -0.5, "optB88-vdW": -0.79, "HSE06-D3(BJ)": -0.54, "spread": "0.29 eV (47%)"}, "vibrations": "estimated", "desorption": {"log10_prefactor_per_second_at_250_C": 17.6, "log10_rate_constant_per_second": {"r²SCAN+rVV10": [11.5, 12.7, "at once"], "rev-vdW-DF2": [12.9, "at once", "at once"], "optB88-vdW": [9.5, 11.0, 12.1], "HSE06-D3(BJ)": [12.4, "at once", "at once"], "spread": [3.4, null, null]}}}}, "SiO₂": {"cell": "1.45 nm², with 165 atoms in the slab and its layer, 1×1 k-points and a cutoff of 540 eV", "not_searched": ["The products of loss of its CO to the gas didn't keep their bonds as DFT relaxed them."], "whole_molecule": {"held_by": "no bond or hydrogen bond, going by distances", "shortest_distances_Å": {"its O to an inhibitor's H": 2.55}, "height_of_its_Ru_above_the_undisturbed_layer's_highest_heavy_atom_Å": -2.1, "bader_charge_of_the_bound_molecule_e": 0.0, "binding_energy_eV": {"r²SCAN+rVV10": -0.7, "rev-vdW-DF2": -0.6, "optB88-vdW": -0.95, "HSE06-D3(BJ)": -0.71, "ωB97M-V": -0.81, "spread": "0.35 eV (50%)"}, "vibrations": "estimated", "desorption": {"log10_prefactor_per_second_at_250_C": 17.6, "log10_rate_constant_per_second": {"r²SCAN+rVV10": [10.5, 11.9, 12.8], "rev-vdW-DF2": [11.7, 12.9, "at once"], "optB88-vdW": [7.6, 9.5], "HSE06-D3(BJ)": [10.4, 11.8, 12.7], "ωB97M-V": [9.2, 11.9]}}}, "fastest_reaction_by_r²SCAN+rVV10_at_250_C": {"equation": "[C₄H₁₀O₃P]* + Ru(tmm)(CO)₃ → [C₄H₁₀O₃P]Ru(tmm)(CO)₂* + CO, where the inhibitor's group is in square brackets", "doubts": ["Some of these results are doubtful; see the notes after them."], "sort": "an attack at a lone pair of the inhibitor's O", "lengths_at_its_top_Å": {"Ru–C, parting": 2.69, "Ru–O, forming": 2.71}, "reaction_energy_with_the_by_product_in_the_gas_eV": {"r²SCAN+rVV10": 0.84, "rev-vdW-DF2": 0.89, "optB88-vdW": 0.55, "HSE06-D3(BJ)": 0.76, "ωB97M-V": 0.49, "spread": "0.40 eV (48%)"}, "desorption_barrier_of_the_by_product_eV": {"r²SCAN+rVV10": 0.23, "rev-vdW-DF2": 0.21, "optB88-vdW": 0.29, "HSE06-D3(BJ)": 0.24, "ωB97M-V": 0.25, "spread": "0.08 eV (35%)"}, "vibrations": "estimated", "log10_prefactor_per_second_at_250_C": 13.1, "notes_on_the_results": {"doubts": ["Its saddle wasn't followed down to the reactants and the products."]}}, "other_reactions": [{"equation": "O–H* + Ru(tmm)(CO)₃ → O–Ru(CO)₃(tmm·H)*", "r²SCAN+rVV10": {"reaction_energy_eV": 0.03}, "notes_on_the_results": {"doubts": ["At 250 °C its product mostly falls back."]}}]}}, "comparison": {"about": "These are calculated steps on ideal slabs, and no forecast of whether or where a film grows, even where the methods agree. A rule that we built on such steps called 22 of 50 published cases of selective deposition rightly (44%), where always saying “no selectivity” gets 25. What follows comes from the same states as the rates above. The precursor's uptake is how often an empty site gains it for at least a second. Where the bound molecule stays that long, every collision is assumed to count, less any that a calculated saddle before that state turns back. Otherwise it's the collisions times the chance of its likeliest reaction that leaves its central atom there. It has a range where a product can fall back or carry that atom off, or where the whole molecule, if it ignored its neighbours, would fill most sites but leaves within a second, as the further step that uses that state up takes a second or no time. Where r²SCAN+rVV10 has a by-product leave within that second, its calculated exit is the further step, and gives no range. By our own criterion the inhibitor stays where a lone molecule takes the layer's form within 100 s at 100 Pa, and then can't return to the gas within a second. A form that loses an H to a metal, or an acidic one to a bare metallic nitride's N or a metal's adsorbed O (whose hop to the metal is assumed), stays instead unless it's over 0.2 eV uphill in free energy, with that H adsorbed or gone as H₂ at 0.1 Pa, and always where we lack the H's energy. The layer is then taken to be complete, unless heat removes one of its molecules, or takes one over the top of a scission on a metal (other than a β hydrogen's), within a second, which may only thin it, and the precursor then has no rate. Nor has it where a form that wouldn't last crosses such a top, or loses one of two fragments other than H, sooner than it returns to the gas. Otherwise, where no form stays the surface is taken to be clean, though a few molecules may still break there, and where only another form does, whose layer wasn't calculated, the precursor has no rate. A layer is full by our own cut-off on what a further molecule gains, and a missing molecule's site is as it was before the inhibitor came. Further bonds, cross-links and reactions of a molecule's leftover ligands are left out, and only a few sorts of loss were searched. A form that has given off a by-product is assumed not to return, though on a hydroxylated oxide it might, by taking a neighbouring OH's proton.", "the_inhibitor's_fate": {"H-terminated Si": {"note": "These leave out its decomposition, which has no calculated rate.", "r²SCAN+rVV10": ["reacts too slowly to stay", "reacts too slowly to stay", "reacts too slowly to stay"], "rev-vdW-DF2": ["reacts too slowly to stay", "reacts too slowly to stay", "reacts too slowly to stay"], "optB88-vdW": ["stays", "stays", "stays"], "HSE06-D3(BJ)": ["reacts too slowly to stay", "reacts too slowly to stay", "reacts too slowly to stay"], "ωB97M-V": ["reacts too slowly to stay", "reacts too slowly to stay", "reacts too slowly to stay"]}, "SiO₂": {"r²SCAN+rVV10": ["stays", "stays", "stays"], "rev-vdW-DF2": ["stays", "stays", "stays"], "optB88-vdW": ["stays", "stays", "stays"], "HSE06-D3(BJ)": ["stays", "stays", "stays"], "ωB97M-V": ["stays", "stays", "stays"]}}, "log10_of_the_precursor's_uptake_on_H-terminated Si_over_that_on_SiO₂": {"without the inhibitor": {"r²SCAN+rVV10": ["-6.1 to -3.5"], "rev-vdW-DF2": [-9.1, "-6.9 to -5.2", "-5.4 to -1.9"], "optB88-vdW": [-11.9, "-9.2 to -7.5", "-7.3 to -3.9"], "HSE06-D3(BJ)": [-9.6, "-7.3 to -5.8", "-5.8 to -2.4"], "ωB97M-V": [-10.5, -7.7, "-6.3 to -4.2"]}}, "at_250_C": {"the inhibitor": "By r²SCAN+rVV10, on H-terminated Si the inhibitor reacts too slowly to stay, and on SiO₂ it stays. On H-terminated Si the inhibitor would react in about 10^2.8 s, so a longer dose or a slightly lower barrier would leave some of it. By optB88-vdW, on H-terminated Si it stays.", "without the inhibitor": "By r²SCAN+rVV10, on H-terminated Si the precursor is taken up by reacting (Si–H* + Ru(tmm)(CO)₃ → Si–Ru(CO)₃(tmm·H)*), at under 10^-10 s⁻¹. On H-terminated Si the top is no saddle, so the rate is rough. On SiO₂ the precursor is taken up by reacting (O–H* + Ru(tmm)(CO)₃ → O–Ru(CO)₃(tmm·H)*), at about 10^-4 s⁻¹. Its calculated uptake is at least tenfold faster on SiO₂ by all 5 methods."}}, "run_times": {"about": "Measured hours of all the calculations that this pair draws on, most of which other records share. A card is a GPU.", "programs": ["dft", "dft", "PET-MAD-S 1.6.0", "dft-python", "simple-dftd3 1.7"], "r²SCAN+rVV10": {"core_hours": 927.4}, "rev-vdW-DF2": {"core_hours": 70.85}, "optB88-vdW": {"core_hours": 60.63}, "HSE06-D3(BJ)": {"core_hours": 195.73, "card_hours": 0.34}, "ωB97M-V": {"core_hours": 269.4, "card_hours": 0.78}, "searches, and other runs": {"core_hours": 907.22, "card_hours": 0.36}}}